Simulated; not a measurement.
{"property": "binding of a point defect to a dislocation", "host": "InP", "host_structure": "zinc-blende", "dislocation": "30° Shockley partial", "burgers_vector": "1/6⟨112⟩, 2.41 Å long", "line": "⟨110⟩", "glide_plane": "{111}", "core": "In core", "form": "glide set, with its core atoms paired along the line", "defect": "Ge in place of In", "series": ["Substitutes for In, and its vacancy, at the 30° Shockley partial (In core) in InP, by defect", "Ge in place of In at the dislocations of InP, by dislocation"], "definition": "The defect's energy in the perfect crystal less that at its best place found at the core, each over the same cell without it, so that a positive value means attraction. The defect is defined by the atoms added and removed, and may take any shape. The main value has the Fermi level 65% of the way up each method's own gap, which is about as near to the middle as the clean cores stay neutral in HSE06, and on each side the charge that HSE06 makes stable there, among those found. The cores' own bands keep their filling.", "cell": "A periodic cell of 576 atoms, 16.7 Å long along the line, has two straight dislocations of opposite sign, joined by a ribbon of intrinsic stacking fault. Each lies 20 Å from the nearest other, and the cell was strained to cancel its mean stress, except along the line. The two cores are chemically unlike, and can carry opposite charges, which shifts each one's electrostatic potential. One dislocation takes the defect.", "method": "Plane-wave PAW DFT in our DFT code, at 0 K, with no vibrations or spin–orbit coupling. Every run has a cutoff of 330 eV (the middle of its fade, and below the program's default for many elements) and Gaussian smearing of 0.01 eV. r²SCAN relaxed the structures, at its own lattice. The values in HSE06 and a dielectric-dependent r²SCAN hybrid (10.3% exact exchange, which is 1/ε∞ in r²SCAN) are single points on those. Each supercell's energy follows our DFT code's search for lower electronic states, magnetic ones included. The reference is a perfect supercell of 576 atoms with the same length along the line. Forces are under 0.02 eV/Å, at the k-point (¼, ¼, ¼). Charged cells have Kumagai and Oba's correction, with r²SCAN's static permittivity (a mean of 12.7), and the two cells are aligned by the potential at the atoms farthest from the cores. A charge counts only where our own test finds its carriers bound to the defect, and not spread through the cell or along a core. A carrier that only a hybrid's own relaxation would trap is missed.", "search": "At the core the learned potential PET-MAD made 62 relaxations, from unlike sites and from random leaps. At each charge of the main search another learned potential relaxed 42 starts. DFT relaxed 15 structures: the lowest of those and some sites picked for their strain or bonding, and at other charges its own lowest and some with a bond opened. The perfect crystal was searched likewise, with 5 in DFT.", "known_errors": "This kind of calculation missed its small check against measurements. In Si, r²SCAN binds neutral O 44% and neutral B 90% more strongly than measured, and neutral Au 53% more weakly, though measurements average over sites. A weaker check of sites, mostly against images of nitride alloys, passed with 9 of 10: in eight cases in GaN, AlN and diamond (four from one experiment) r²SCAN puts the solute on the observed side of the core, as its size alone would, and in GaN it picks the dislocation that gathers more Al, but not the one that gathers more Mg. Binding energies in other hosts, and the charge levels, are unchecked. In 15 repeats, a cell with 1.8 times the atoms changed r²SCAN's binding by 0.025 eV (3%) on average, and by up to 0.08 eV (20%) for a charged dopant in GaAs. In 5, a longer line changed it by 0.016 eV (1%) on average. In 29 random cases, two searches from different seeds, one twice as wide and neither with exchanges of atoms, gave main values within 0.05 eV in 25. For a vacancy and an interstitial in SiC they differed by 0.6 and 0.7 eV (19 and 66%). In 6 cases the energy at some charge differed by over 0.1 eV, so the other charges and the levels are less sure. On 67 bindings in 14 semiconductors, r²SCAN in VASP differed by 0.024 eV (2%) on average, and at most by 0.18 eV (43%), for Cu in InP. That leaves out five in which VASP ended in another spin state, and those in which it gave no value. In 58 tests of r²SCAN, PBEsol and RPBE on small cells, these settings gave forces within 0.5% of those at 600 eV with the default cores.", "doubts": ["A charged defect's binding here includes the electrostatic potential of a charged line, which depends on the distance to the other core, and in a real crystal on its screening."], "charge": {"at_the_core": 1, "in_the_perfect_crystal": 1}, "binding_energy_eV": {"r²SCAN": 0.93, "HSE06": 0.94, "dielectric-dependent r²SCAN hybrid": 0.96}, "agreement": "All find attraction. They span 0.03 eV, or 3% of their mean size.", "by_charge": {"+3": {"r²SCAN at the core": "3 P + 1 In at 2.36–2.79 Å, 0.0 μB, but not stable while the clean core is neutral, so the core itself may hold these carriers", "r²SCAN in the perfect crystal": "not calculated"}, "+2": {"r²SCAN at the core": "3 P + 1 In at 2.36–2.78 Å, 1.0 μB, but not stable while the clean core is neutral, so the core itself may hold these carriers", "r²SCAN in the perfect crystal": "not calculated"}, "+1": {"r²SCAN at the core": "3 P + 1 In at 2.36–2.78 Å, 0.0 μB", "r²SCAN in the perfect crystal": "4 P at 2.38–2.39 Å, 0.0 μB", "binding_eV": {"r²SCAN": 0.93, "HSE06": 0.94}}, "0": {"r²SCAN at the core": "leaves electrons in a band", "r²SCAN in the perfect crystal": "4 P at 2.43 Å, 1.0 μB, and metastable, as freeing carriers to a band gains 0.32 eV"}, "−1": {"r²SCAN at the core": "leaves electrons in a band", "r²SCAN in the perfect crystal": "3 P at 2.43 Å, 0.0 μB, and metastable, as freeing carriers to a band gains 1.12 eV"}}, "charge_levels": {"about": "Transitions between the charges that count, in eV above the perfect crystal's valence edge, so with no shallow, hydrogen-like ones. HSE06 has only the charges that r²SCAN makes stable in or near its gap, at the core or in the crystal. The core's are given only within the window in which the clean core stays neutral, as judged by the clean array's bands and by opening a bond to trap two carriers.", "r²SCAN": {"crystal's_gap": 1.03, "in_the_perfect_crystal": "none found", "window": [0.56, 1.01], "at_the_core": "none found", "binding_eV_with_the_Fermi_level_at_the_window's_ends": [0.93, 0.93]}, "HSE06": {"crystal's_gap": 1.36, "in_the_perfect_crystal": "none found", "window": [0.83, 1.33], "at_the_core": "none found", "binding_eV_with_the_Fermi_level_at_the_window's_ends": [0.94, 0.94]}}, "by_place": {"about": "r²SCAN's binding at each unlike place that it relaxed, with the charge +1 there and in the perfect crystal.", "columns": ["x from the core's middle (Å)", "y", "the clean site's volume (% over the crystal's)", "nearest atoms", "binding (eV)"], "rows": [[0.1, 0.8, 5.0, "3 P + 1 In at 2.36–2.78 Å", 0.93], [0.1, 0.8, 4.2, "3 P + 1 In at 2.36–2.78 Å", 0.92], [-1.1, 4.1, -4.1, "4 P at 2.35–2.38 Å", 0.48], [-10.2, -9.7, 0.1, "4 P at 2.38–2.39 Å", 0.0, "between the dislocations"], [0.1, 0.8, 5.0, "3 P + 1 In at 2.37–2.78 Å", -0.33], [0.1, 0.8, 4.2, "3 P + 1 In at 2.37–2.77 Å", -0.35]]}, "structures_in_r²SCAN": {"about": "Of the main states. Atoms are given in Å from the guest, with z along the line, and at the core y normal to {111}. The crystal's nearest neighbours are 2.56 Å apart. A Löwdin charge depends on its basis, and suits only a comparison of the two places.", "clean_core": {"period_ang": 8.35, "in_8.35_ang_of_line": {"rings_of_3_4_5_or_7_atoms": {"5": 3}, "atoms_without_their_four_usual_neighbours": {"In bonded to 1 In and 3 P": 2}}, "shortest_and_longest_bonds_ang": {"In–P": [2.51, 2.65], "In–In": [2.8, 2.8]}, "least_and_greatest_bond_angle_deg": [89, 128]}, "at_the_core": {"ang_from_the_core's_middle": 0.8, "side": "the extra half-plane's (compressed)", "clean_site's_Voronoi_volume_percent_over_the_crystal's": 5.0, "clean_site's_neighbours": {"In": 1, "P": 3}, "electron's_potential_energy_at_the_clean_site_over_the_far_atoms'_eV": 0.58, "nearest_atoms": "3 P + 1 In at 2.36–2.78 Å", "ang_off_its_site": 0.1, "host_atoms_that_moved_over_0.3_bonds": 0, "Lowdin_charge_e": 0.16, "moment_added_to_the_cell_muB": 0.0, "charge_correction_eV": 0.06, "atoms": ["Ge 0.00 0.00 0.00", "P -2.07 -1.04 -0.43", "P -0.03 2.27 -0.69", "P 1.92 -1.02 -1.06", "In 0.08 -0.04 2.78", "In 3.43 -0.30 0.94", "In -1.19 3.27 1.38", "In -3.40 -0.28 1.66", "P 2.29 -1.18 3.05", "In 2.38 3.15 -0.88", "In -1.84 -3.61 -0.01", "In -3.30 -0.22 -2.56", "P 0.03 2.41 3.42", "In 1.82 -3.61 -1.55", "In -1.17 3.14 -2.82", "P -2.06 -1.09 3.72", "P 3.57 2.27 1.17", "P -3.53 2.29 1.54", "In 3.30 -0.22 -3.15"]}, "in_the_perfect_crystal": {"nearest_atoms": "4 P at 2.38–2.39 Å", "ang_off_its_site": 0.0, "host_atoms_that_moved_over_0.3_bonds": 0, "Lowdin_charge_e": 0.35, "moment_added_to_the_cell_muB": 0.0, "charge_correction_eV": 0.06, "atoms": ["Ge 0.00 0.00 0.00", "P 0.00 2.38 0.00", "P -2.25 -0.80 0.00", "P 1.12 -0.79 1.95", "P 1.12 -0.79 -1.95", "In -1.21 3.36 2.10", "In -1.21 3.36 -2.10", "In -3.58 0.02 -2.10", "In -3.58 0.02 2.10", "In 3.60 0.02 2.05", "In 1.18 -3.40 2.05", "In 1.18 -3.40 -2.05", "In 3.60 0.02 -2.05", "In -2.37 -3.41 0.00", "In 2.42 3.37 0.00", "In -0.03 0.02 4.15", "In -0.03 0.02 -4.16"]}}, "run_times": ["r²SCAN relaxation of the host alone in the dipole's cell, with a search for lower electronic states, in our DFT code (576 atoms): 53 s on one H100.", "a search of a defect's sites and shapes, with the learned potential PET-MAD, 2 runs (576 atoms): 192 to 271 s each on 16 vCPUs (AMD EPYC).", "r²SCAN relaxation of the defect in the dipole's cell, with a search for lower electronic states, in our DFT code, 15 runs (576 atoms): 50 to 160 s each on one H100.", "relaxations with a learned potential, and not DFT, 8 runs (576 atoms): 4 to 8 s each on one shared H100.", "r²SCAN relaxation of the host after the guest has left, in the dipole's cell, with a search for lower electronic states, in our DFT code (576 atoms): 78 s on one H100.", "HSE06 single point of the defect in the dipole's cell, with a search for lower electronic states, in our DFT code, 2 runs (576 atoms): 122 to 128 s each on one H100.", "HSE06 single point of the host alone in the dipole's cell, with a search for lower electronic states, in our DFT code (576 atoms): 116 s on one H100.", "r²SCAN relaxation of carriers that the clean core traps, in the dipole's cell, with a search for lower electronic states, in our DFT code, 2 runs (576 atoms): 49 to 128 s each on one H200.", "HSE06 single point of carriers that the clean core traps, in the dipole's cell, with a search for lower electronic states, in our DFT code (576 atoms): 108 s on one H200.", "dielectric-dependent r²SCAN hybrid single point of the defect in the dipole's cell, with a search for lower electronic states, in our DFT code (576 atoms): 158 s on one H100.", "dielectric-dependent r²SCAN hybrid single point of the host alone in the dipole's cell, with a search for lower electronic states, in our DFT code (576 atoms): 146 s on one H200.", "r²SCAN relaxation of the host alone in the perfect supercell, with a search for lower electronic states, in our DFT code (576 atoms): 46 s on one H100.", "r²SCAN relaxation of the defect in the perfect supercell, with a search for lower electronic states, in our DFT code, 5 runs (576 atoms): 50 to 162 s each on one H100.", "HSE06 single point of the defect in the perfect supercell, with a search for lower electronic states, in our DFT code, 2 runs (576 atoms): 120 to 152 s each on one H100.", "HSE06 single point of the host alone in the perfect supercell, with a search for lower electronic states, in our DFT code (576 atoms): 111 s on one H200.", "dielectric-dependent r²SCAN hybrid single point of the defect in the perfect supercell, with a search for lower electronic states, in our DFT code (576 atoms): 166 s on one H100.", "dielectric-dependent r²SCAN hybrid single point of the host alone in the perfect supercell, with a search for lower electronic states, in our DFT code (576 atoms): 148 s on one H200."]}